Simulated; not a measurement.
{"formula": "NiSe3O9", "space_group": "Cc", "property": "altermagnetism and spin splitting", "method": {"name": "r²SCAN+U (U = 2.4 eV on Ni)", "program": "dft", "known_error": "Its classing of a given order agreed with a second analysis for all 137 antiferromagnets in our tests, and r²SCAN overstated the largest splitting by 40% in the one metal that we set against photoemission (Yang et al., arXiv:2405.12575)."}, "notes": ["These values belong to the calculated collinear order, which may well not be the real one, and another order would have others.", "The remaining notes are on the crystal's structure and ground state.", "In our tests on oxides of divalent Mn or Ni, the gap in r²SCAN with a U was mostly too narrow, by up to 1.8 eV.", "r²SCAN+U can choose the wrong magnetic order, or give one to a crystal that really has none."], "structure": {"cell": {"a": 13.827, "b": 6.294, "c": 9.905, "beta": 120.07}, "sites": [["Ni", "4a", 0, 0.2352, 0], ["Se", "4a", 0.1048, 0.1113, 0.7701], ["Se", "4a", 0.2433, 0.4973, 0.739], ["Se", "4a", 0.3961, 0.0584, 0.714], ["O", "4a", 0.0001, 0.1624, 0.7991], ["O", "4a", 0.06, 0.0614, 0.5872], ["O", "4a", 0.1547, 0.3847, 0.7978], ["O", "4a", 0.1686, 0.3254, 0.1095], ["O", "4a", 0.207, 0.0265, 0.3956], ["O", "4a", 0.2764, 0.3047, 0.6559], ["O", "4a", 0.3433, 0.407, 0.3995], ["O", "4a", 0.4487, 0.0338, 0.903], ["O", "4a", 0.4868, 0.1996, 0.6913]], "relaxed_in": "r²SCAN+U (U = 2.4 eV on Ni)", "starting_structure": "a calculated one from the Alexandria database"}, "values": {"is_altermagnet": true, "largest_spin_moment_within_a_sphere_μB": 1.72, "wave_type": "d", "mean_splitting_in_the_top_1_eV_of_filled_states_eV": 0.024, "mean_splitting_in_the_bottom_1_eV_of_empty_states_eV": 0.037, "largest_splitting_in_those_filled_states_eV": 0.17, "is_clearly_below_other_sorts_of_order": false, "best_other_order_less_best_altermagnet_meV_per_magnetic_atom": null}, "ground_state": {"method": "r²SCAN+U", "program": "dft", "energy_above_hull_meV_per_atom": 59, "magnetic_order": "antiferromagnetic"}, "notes_on_the_results": {"notes": ["In the calculated order, spins are opposed in all of the Ni–Ni pairs at 5.77 Å and in all at 5.97 Å. The real crystal's pattern can be another.", "It is an altermagnet, of d-wave type. No translation or inversion takes one spin's atoms to the other's, but a glide reflection does. So the two spins' bands are split, with a sign that changes across two surfaces through Γ. Of the orders that were searched, the best that isn't an altermagnet came out no higher than it. An order that alternates from cell to cell is no altermagnet. For each of the 5 distinct ways to double the cell, the one that is most like this order was also run, with no atom moved from this order's own relaxed structure. The lowest of those, which alternates across the (100) planes, lies within 0.5 meV per Ni of it, which is too close to rank.", "The splittings leave out spin–orbit coupling, and are between each band and the same band of the other spin at its k-point. A mean splitting is over a mesh of 251 k-points that is skewed to keep off the planes where symmetry allows no splitting. The largest splitting found in the top 1 eV of the filled states is 0.17 eV, between −0.27 and −0.10 eV from the valence top, at the zone-boundary point k = (0.5, 0.5, 0). Bands are paired in order of energy, which understates a splitting where they cross. Here k is in the reciprocal axes of the conventional cell."]}, "run_times": {"this_property": ["r²SCAN+U single point with band energies (26 atoms, 144 k-points, bands at 125 k-points, spin-polarised): 2.3 min on 16 vCPUs (AMD EPYC).", "r²SCAN+U single point, 6 runs (spin-polarised): from 53 s (26 atoms, 96 k-points) to 75 s (52 atoms, 48 k-points) on 16 vCPUs (AMD EPYC), summing to 6.7 min.", "Together these used 2.4 vCPU-hours."]}}